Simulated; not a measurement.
{"formula": "Ni2Si", "space_group": "Pnma", "property": "relaxed structure and ground state", "method": {"name": "r²SCAN+rVV10", "program": "dft", "in_general": "The crystal is relaxed with density functional theory in a plane-wave PAW code, using r²SCAN+rVV10, with spin. That is r²SCAN, a meta-GGA functional, with the nonlocal rVV10 term for dispersion forces. DFT starts from a learned potential's guess (PET-MAD or PET-OMat) where that lies near the starting structure, and from the starting structure too where the guess goes far. A few collinear magnetic orders are tried wherever a moment survives, and the relaxation keeps the starting symmetry unless such an order lowers it. All this is at 0 K, for perfectly ordered crystals, without zero-point energy, spin–orbit coupling or a Hubbard U."}, "structure": {"cell": {"a": 4.912, "b": 3.692, "c": 6.993}, "sites": [["Ni", "4c", 0.0424, 0.25, 0.2068], ["Ni", "4c", 0.1711, 0.25, 0.5601], ["Si", "4c", 0.2088, 0.25, 0.8861]], "relaxed_in": "r²SCAN+rVV10", "starting_structure": "a measured one from the Crystallography Open Database", "before_relaxation": {"space_group": "Pnma", "cell": {"a": 4.99, "b": 3.72, "c": 7.06}, "sites": [["Ni", "4c", 0.042, 0.25, 0.203], ["Ni", "4c", 0.175, 0.25, 0.563], ["Si", "4c", 0.237, 0.25, 0.886]]}}, "values": {"volume_Å3_per_atom": 10.57, "density_g_per_cm3": 7.62, "formation_energy_eV_per_atom": -0.542, "cohesive_energy_eV_per_atom": 5.42, "band_gap_eV": 0.0, "magnetic_order": "none"}, "measured": ["Measured at an unlisted temperature: a = 4.990 Å, b = 3.720 Å and c = 7.060 Å (Toman, Acta Crystallographica 5, 329, 1952; COD 2310985). The relaxed volume is 3.2% smaller. In the measured cell, the relaxed fractional coordinates put every atom within 0.15 Å of its measured place."], "notes_on_the_results": {"notes": ["Relaxed Ni₂Si: space group Pnma, 12 atoms in the primitive cell, 10.57 Å³ per atom, 7.62 g/cm³", "Neighbours: Ni1 has 5 Si (2 at 2.31, 1 at 2.39 and 2 at 2.54 Å) and 8 Ni at 2.53 to 2.68 Å. Ni2 has 5 Si (3 at 2.29, 1 at 2.30 and 1 at 2.67 Å) and 8 Ni at 2.54 to 2.68 Å. Si has 10 Ni at 2.29 to 2.67 Å. The shortest Si–Si distance is 3.11 Å.", "Formation energy: −0.542 eV per atom, from ferromagnetic fcc Ni (space group Fm-3m) and Si (space group Fd-3m).", "Cohesive energy: 5.42 eV per atom, from free atoms. The elements' own are Ni 4.91, Si 4.82. The calculated values leave out spin–orbit coupling.", "Magnetism: no moments. No lower state came from starting with parallel spins.", "Band gap (r²SCAN+rVV10): none, so it is a metal. The density of states at the Fermi level, averaged over about 0.1 eV, is 0.47 per eV per atom."]}, "run_times": {"this_calculation": ["r²SCAN+rVV10 single point, 2 runs (12 atoms): 23 s (240 k-points, light settings) and 42 s (72 k-points, spin-polarised) on 4 vCPUs.", "r²SCAN+rVV10 single point, 3 runs (12 atoms): from 7 s to 31 s (both of those: 240 k-points, spin-polarised, light settings) on 16 vCPUs (AMD EPYC), summing to 50 s.", "r²SCAN+rVV10 relaxation (12 atoms, 288 k-points, 6 steps): 36 s on 16 vCPUs (AMD EPYC).", "r²SCAN+rVV10 single point with band energies (12 atoms, 336 k-points, bands at 310 k-points): 19 s on 16 vCPUs (AMD EPYC).", "Together these used 32 vCPU-minutes."]}}